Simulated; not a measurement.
{"formula": "BiVO4", "space_group": "I4_1/a", "property": "Raman spectrum", "method": {"name": "harmonic modes at Γ, from force constants, Born charges and Raman tensors by perturbation theory in r²SCAN, with Placzek's formula for a powder's areas at 532 nm and 300 K, off resonance", "program": "The DFT code, with our own scripts for the modes, their symmetries and their areas", "known_error": "In our tests on 40 insulators, half of 110 measured Raman lines were met within 1.4%, and nine in ten within 7%; the line of largest area was the one that is measured strongest in 8 of 10 crystals (whose spectra we took from memory), and no efficiency was set against a measured one."}, "notes": ["Strongest means of largest area. Widths aren't calculated, and a narrow line may stand taller.", "Only a few kinds of bond are examined in naming a mode's motion, so it may also stretch others.", "The vibrations are calculated without spin–orbit coupling, which can shift them with such heavy atoms.", "The remaining notes are on the crystal's structure and ground state.", "With spin–orbit coupling a gap in r²SCAN is usually too narrow, so it needn't be nearer the real one than the gap without."], "caution": "Some of these results are doubtful; see the notes after them.", "structure": {"origin_choice": 2, "cell": {"a": 5.121, "c": 11.621}, "sites": [["Bi", "4a", 0, 0.25, 0.125], ["V", "4b", 0, 0.25, 0.625], ["O", "16f", 0.1391, 0.0011, 0.7037]], "relaxed_in": "r²SCAN", "starting_structure": "a measured one from the Crystallography Open Database"}, "values": {"lines_allowed_by_symmetry": 13, "strongest_line_cm-1": 825, "strongest_line_percent_of_area": 43, "strongest_line_efficiency_1e-9_per_cm_per_sr": 2600, "total_efficiency_1e-9_per_cm_per_sr": 6000, "lines": [{"frequency_cm-1": 55, "symmetry": "Eg", "area_percent_of_strongest": 12, "kinetic_energy_and_motion": "Bi 89%"}, {"frequency_cm-1": 61, "symmetry": "Bg", "area_percent_of_strongest": 12, "kinetic_energy_and_motion": "Bi 79%"}, {"frequency_cm-1": 129, "symmetry": "Bg", "area_percent_of_strongest": 12, "kinetic_energy_and_motion": "V 49%, O 31%, Bi 19%; shifts VO₄ groups"}, {"frequency_cm-1": 138, "symmetry": "Eg", "area_percent_of_strongest": 7, "kinetic_energy_and_motion": "O 70%, V 20%"}, {"frequency_cm-1": 223, "symmetry": "Ag", "area_percent_of_strongest": 16, "kinetic_energy_and_motion": "O 100%; turns VO₄ groups"}, {"frequency_cm-1": 265, "symmetry": "Eg", "area_percent_of_strongest": 4, "kinetic_energy_and_motion": "O 67%, V 32%; stretches Bi–O"}, {"frequency_cm-1": 344, "symmetry": "Ag", "area_percent_of_strongest": 30, "kinetic_energy_and_motion": "O 100%; bends VO₄ groups"}, {"frequency_cm-1": 352, "symmetry": "Bg", "area_percent_of_strongest": 19, "kinetic_energy_and_motion": "O 99%; bends VO₄ groups"}, {"frequency_cm-1": 386, "symmetry": "Bg", "area_percent_of_strongest": 2, "kinetic_energy_and_motion": "O 98%; bends VO₄ groups"}, {"frequency_cm-1": 393, "symmetry": "Eg", "area_percent_of_strongest": "<1", "kinetic_energy_and_motion": "O 92%; bends VO₄ groups"}, {"frequency_cm-1": 707, "symmetry": "Eg", "area_percent_of_strongest": 6, "kinetic_energy_and_motion": "O 62%, V 38%; stretches V–O antisymmetrically"}, {"frequency_cm-1": 742, "symmetry": "Bg", "area_percent_of_strongest": 10, "kinetic_energy_and_motion": "O 59%, V 40%; stretches V–O antisymmetrically"}, {"frequency_cm-1": 825, "symmetry": "Ag", "area_percent_of_strongest": 100, "kinetic_energy_and_motion": "O 100%; stretches V–O symmetrically"}], "optical_modes_by_where_symmetry_allows_them": {"Raman": "3Ag + 5Bg + 5Eg", "infrared": "4Au + 4Eu", "neither Raman nor infrared": "3Bu"}, "mean_electronic_permittivity": 6.46}, "measured": ["The measured highest Raman-active phonon that isn't an LO mode is 831 cm⁻¹, at room temperature, by Raman scattering, on single crystals and a powder, for the crystal whose published structure has space group C2/c (Pellicer-Porres et al., Physical Review B, 2018).", "A measured frequency includes anharmonicity, which a harmonic one leaves out, and a mode that the measurement doesn't see can lie higher."], "ground_state": {"method": "r²SCAN", "program": "dft", "energy_above_hull_meV_per_atom": 0, "magnetic_order": "none"}, "notes_on_the_results": {"notes": ["In the vibration at 825 cm⁻¹, with the largest move of an atom taken as 0.1 Å, the first-order changes of length include +0.10 Å for V–O (1.72 Å long) and −0.07 to −0.05 Å for Bi–O (2.43 to 2.47 Å long, and changing most at 2.47).", "With a least direct gap of only 2.49 eV in r²SCAN, the Raman strengths are rough, and in our test a gap of 1.2 eV gave ZnO the wrong strongest line. They grow fast as a gap narrows, so any error in the gap shows in them, and a laser of 2.33 eV that is near the real gap, or above it, gives other strengths, by resonance.", "A separate calculation of its harmonic spectrum, by frozen waves, found no imaginary mode at its own wavevectors.", "The remaining notes are on the crystal's structure and ground state.", "The crystal's relaxation began in space group C2/c with 12 atoms in the primitive cell, and ended within 0.03 Å of the higher symmetry of space group I4_1/a.", "Without spin–orbit coupling, a wide gap in r²SCAN of an oxide of Bi is typically within about 10% of the measured edge of absorption."]}, "run_times": {"this_property": ["r²SCAN DFPT Γ-point phonons, permittivity and Born charges with their ground state (12 atoms, 128 k-points, further k-points of its own for the field's response): 29 s on 16 vCPUs (AMD EPYC).", "r²SCAN DFPT Γ-point phonons with their ground state (12 atoms, 432 k-points): 52 s on 16 vCPUs (Intel Xeon).", "r²SCAN DFPT Raman tensors and χ⁽²⁾ with their ground state (12 atoms, 5×5×5 k-mesh, further k-points of its own for the field's response): 64 s on 16 vCPUs (AMD EPYC).", "Together these used 39 vCPU-minutes."]}}